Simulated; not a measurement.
{"formula": "Bi2MnTiO6", "space_group": "Pm", "property": "magnetic ground state among collinear orders", "method": {"name": "r²SCAN+U (U = 1.7 eV on Mn and 1.4 eV on Ti)", "program": "dft", "known_error": "On oxides and halides with a U in our tests, it told rightly whether a magnet has a net moment or is an antiferromagnet in 158 of 184, missed measured ordered moments by 0.3 μB on average, and gave an order to 10 of 11 that really have none. Its competing phases and elements may have used any of our builds. Put on one zero, their energies agreed within 0.13 meV per atom in nine of ten, but about one magnetic run in fifty ended in another state."}, "notes": ["The moments are spins alone, and a site's is that within a sphere whose radius is about 0.4 of its atom's shortest bond.", "A label such as O1 counts that element's sites, in the structure's order.", "The values with spin–orbit coupling rest on a further run, with no atom moved and the spins started along c. All the others leave it out.", "In our tests on oxides, the gap in r²SCAN with a U missed measured ones by 0.5 eV on average, and was about as often too wide as too narrow.", "With spin–orbit coupling a gap in r²SCAN+U is usually too narrow, so it needn't be nearer the real one than the gap without."], "caution": "Some of these results are doubtful; see the notes after them.", "structure": {"cell": {"a": 4.911, "b": 5.429, "c": 5.43, "beta": 92.76}, "sites": [["Bi", "1a", 0, 0, 0], ["Bi", "1b", 0.0248, 0.5, 0.5374], ["Mn", "1a", 0.4445, 0, 0.5689], ["Ti", "1b", 0.4206, 0.5, 0.0874], ["O", "1a", 0.8473, 0, 0.6255], ["O", "1b", 0.7814, 0.5, 0.1084], ["O", "2c", 0.2894, 0.2669, 0.3243], ["O", "2c", 0.2864, 0.2593, 0.8407]], "relaxed_in": "r²SCAN+U (U = 1.7 eV on Mn and 1.4 eV on Ti)", "starting_structure": "a calculated one from the Alexandria database"}, "values": {"magnetic_order": "antiferromagnetic", "kind_of_order_is_decided_in_this_method": true, "net_moment_μB_per_formula_unit": 0.0, "site_moments_μB": {"Mn": [4.0, -4.0], "O1": [0.04, -0.04]}, "with_spin_orbit": {"sizes_of_spin_moments_μB": {"Mn": 4.0}}, "without_it_on_the_same_k_points": {"sizes_of_spin_moments_μB": {"Mn": 4.0}}, "list_of_orders": [{"order": "the ground state's order (spins opposed in all of the Mn–Mn pairs at 4.91 Å, all at 5.43 Å and none at 7.14 Å)", "energy_meV_per_magnetic_atom": -2.7}, {"order": "spins opposed in all of the Mn–Mn pairs at 4.91 Å, half at 5.43 Å and all at 7.14 Å", "energy_meV_per_magnetic_atom": -2.4}, {"order": "spins opposed in all of the Mn–Mn pairs at 4.91 Å, none at 5.43 Å and all at 7.14 Å", "energy_meV_per_magnetic_atom": -1.7}, {"order": "spins opposed in all of the Mn–Mn pairs at 4.91 Å, half at 5.43 Å and none at 7.14 Å", "energy_meV_per_magnetic_atom": -1.7}, {"order": "parallel spins", "energy_meV_per_magnetic_atom": 0}]}, "ground_state": {"method": "r²SCAN+U", "program": "dft", "energy_above_hull_meV_per_atom": 37}, "notes_on_the_results": {"notes": ["By their coarse meshes of k-points, the list's energies can be several meV off.", "Spins are opposed in all of the Mn–Mn pairs at 4.91 Å and in all at 5.43 Å. The spins form alternating (1 1 −1) layers, 3.1 Å apart.", "This is the lowest state found from eight collinear starts. The list's distances and energies, per Mn, are from rougher runs with fewer k-points, on the structure relaxed from parallel spins. With the full k-points, and relaxed only where that promised a gain, this state lies 2.7 meV per Mn below parallel spins. Relaxing this order promised next to no gain, so its structure is the one to which the parallel start relaxed. The list leaves out further states, from −0.7 up."]}}